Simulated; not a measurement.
{"formula": "La3InSe2", "space_group": "Immm", "property": "optical response and colour of a metal", "method": {"name": "r²SCAN+rVV10", "program": "dft", "known_error": "In our tests on 21 metals, its reflectance near 633 nm missed the measured one by 4 percentage points in the median, but by 19 to 28 in copper, TiN and AuAl₂, and in an earlier test by 38 in VN."}, "notes": ["The spectrum is that of independent particles, without local fields or spin–orbit coupling. The free electrons' damping isn't calculated, but taken as 0.1 eV. The transitions between bands are smeared by 0.1 eV, and their lifetimes, which would smooth peaks and dips, are left out.", "A reflectance is a flat surface's at normal incidence, and the colour is that of its mirror reflection in daylight. They and ε are means over polarisations. The film is free-standing and has that mean ε, and the sunlight is AM1.5G. The sphere is far smaller than the wavelength, and a value for a range is a mean over photon energy. The dip is the lowest clear local minimum from 390 to 750 nm, and its place is only rough.", "r²SCAN+rVV10 misplaces the f levels of La, so the transitions from or to them are unreliable.", "The lowest plasmon is taken as the first energy at which ε₁ rises through zero with an ε₂ under 2, or under 5 if that zero is sharp. The strongest peak of energy loss can lie far higher. Over 8 eV ε₁ often grazes zero, so the plasmon can be many eV wide, and another zero could have counted. Its energy hasn't been tested against measurement."], "structure": {"cell": {"a": 4.304, "b": 6.254, "c": 13.584}, "sites": [["La", "2a", 0, 0, 0], ["La", "4i", 0, 0, 0.3231], ["In", "2d", 0.5, 0, 0.5], ["Se", "4j", 0.5, 0, 0.1644]], "relaxed_in": "r²SCAN+rVV10", "starting_structure": "a guess, made by putting other elements into a known structure and scaling its cell"}, "values": {"unscreened_plasma_energy_of_free_electrons_eV": 2.43, "least_unscreened_plasma_energy_over_polarisations_eV": 2.15, "polarisation_of_plasmon_and_onset": "along b", "lowest_plasmon_eV": 11.36, "interband_onset_eV": null, "reflectance_percent": {"450 nm": 30, "550 nm": 35, "633 nm": 42, "650 nm": 43}, "permittivity_at_633_nm": {"ε1": -0.94, "ε2": 9.4}, "dip_in_reflectance": {"wavelength_nm": 390, "reflectance_percent": 22}, "interband_ε2": {"0.5 eV": 30, "0.75 eV": 27, "1 eV": 21, "1.25 eV": 19, "1.5 eV": 15, "2 eV": 8.9, "3 eV": 5.0, "5 eV": 5.3}, "plasmonic_quality_−ε1/ε2_at_633_nm": 0.1, "colour_CIELAB": {"L*": 67, "a*": 3, "b*": 9, "C*": 9}, "sunlight_absorbed_by_an_opaque_piece_percent": 56, "daylight_through_a_10_nm_film_percent": 51, "width_of_hyperbolic_range_eV": 0.0, "absorption_of_a_small_sphere_in_water_um2_per_um3": {"400 to 700 nm": 25, "700 to 1350 nm": 8.9}, "mean_interband_ε2_from_800_to_2500_nm": 22}, "ground_state": {"method": "r²SCAN+rVV10", "program": "dft", "energy_above_hull_meV_per_atom": 51, "magnetic_order": "none"}, "notes_on_the_results": {"notes": ["The free electrons' plasma energy is 2.43 eV (2.5 along a, 2.6 along b and 2.2 along c). The plasmon is given for light polarised along b, where the crystal conducts best. That polarisation's ε₁ first rises through zero at 0.52 eV, but with an ε₂ of 29 that is too damped to count as a plasmon. The lowest zero that is sharp, or has little loss, is the plasmon at 11.36 eV.", "Up to 8 eV, the mean ε₂ of the transitions between bands has local peaks of 30 at 0.6 eV, 6.9 at 4.3 eV and 7.5 at 5.6 eV. For light polarised along b, the ε₂ of the transitions between bands is already over 1 at 0.3 eV, the lowest energy that is looked at, so no onset is given. A clear window, in which it stays under 1 just above the plasmon, is looked for only where the plasmon lies under 5 eV.", "At 633 nm, by axis, ε is 0.11 + 6.0i along a, −3.6 + 13i along b and 0.69 + 8.9i along c. Depending on the polarisation, it reflects 33% along a, 53% along b and 39% along c, a contrast of 20 points.", "Between 0.5 and 5 eV, a small sphere of it in water absorbs with its most prominent peak at 4.78 eV, where its cross-section for each volume is 48 μm² per μm³ and ε is 0.96 + 4.9i for the polarisation that absorbs most. The sphere's plasmon needs ε₁ near −3.5 and a small ε₂.", "From 0.68 eV to 1.67 eV, ε₁ is negative for one polarisation and positive for another, and that is the widest of several such stretches. But to count as hyperbolic it has to be larger in size than ε₂ in both, and no such range is 0.05 eV wide. Within that stretch it comes nearest at 0.97 eV, where ε is −6.0 + 23i along a, 1.8 + 25i along b and 5.6 + 21i along c."]}, "run_times": {"this_property": ["r²SCAN+rVV10 single point with independent-particle optics (6 atoms, 320 k-points, 160-point k-mesh for the optics, 126 bands, k·p interpolation between the k-points): 85 s on 4 vCPUs (AMD EPYC)."]}}